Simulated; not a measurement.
{"formula": "Y2Mg3Au2", "space_group": "C2/m", "property": "electric field gradients and quadrupole couplings", "method": {"name": "r²SCAN", "program": "dft", "known_error": "These runs use's own PAW data, which differ from the ground state's."}, "notes": ["The gradients are for atoms at rest. Vzz is the tensor's principal value of largest size. A coupling is the size of eQVzz/h, for the isotope's tabulated quadrupole moment Q (Stone, IAEA, INDC(NDS)-0833, 2021). A site's number counts its element's sites in the structure's order.", "Spin–orbit coupling is left out, which can move the gradients at and beside Au. In our tests it moved some heavy elements' by next to nothing, and Bi's in Bi₂Se₃ by over half."], "caution": "Some of these results are doubtful; see the notes after them.", "structure": {"cell": {"a": 10.082, "b": 4.558, "c": 7.399, "beta": 110.99}, "sites": [["Y", "4i", 0.3629, 0, 0.2111], ["Mg", "2a", 0, 0, 0], ["Mg", "4i", 0.1315, 0, 0.4365], ["Au", "4i", 0.3396, 0, 0.7927]], "relaxed_in": "r²SCAN", "starting_structure": "a calculated one from the Alexandria database"}, "values": {"sites": {"Y": {"Vzz_1e21_V_per_m2": 3.07, "asymmetry": 0.69}, "Mg1": {"Vzz_1e21_V_per_m2": 2.39, "asymmetry": 0.16, "isotope": "25Mg", "quadrupole_coupling_size_MHz": 11.5, "highest_NQR_line_MHz": 3.43}, "Mg2": {"Vzz_1e21_V_per_m2": 0.8, "asymmetry": 0.59, "isotope": "25Mg", "quadrupole_coupling_size_MHz": 3.86, "highest_NQR_line_MHz": 1.09}, "Au": {"Vzz_1e21_V_per_m2": -12.9, "asymmetry": 0.46, "Vzz_axis": "along b", "isotope": "197Au", "quadrupole_coupling_size_MHz": 170, "highest_NQR_line_MHz": 88.2}}}, "ground_state": {"method": "r²SCAN", "program": "dft", "energy_above_hull_meV_per_atom": 22, "magnetic_order": "none"}, "notes_on_the_results": {"notes": ["By Löwdin's projections in the DFT code, Au's d orbitals hold 9.67 electrons, and dxy + dx²−y² − (dxz + dyz)/2 − dz² is 0.00, with z along the axis of Vzz. These counts move charge from anions to cations, so they compare only between sites with like neighbours, and to about 0.03 electron. A positive imbalance makes Vzz more positive, but uneven p orbitals, which aren't counted, often outweigh it.", "The gradient at Au is less sure than the known error says. Those of linear gold(I) were 11 to 38% too small, and those of square-planar gold(III) up to 1.9 mm/s off, most of all where the measured one is near zero.", "At Y, Mg1 and Mg2, a coarser mesh of k-points may change the gradient by up to a quarter, or by 0.04 × 10²¹ V/m² where it is small."]}, "run_times": {"this_property": ["r²SCAN single point with electric field gradients (7 atoms, 2,700 k-points): 76 s on 16 vCPUs (Intel Xeon).", "r²SCAN single point with electric field gradients on a coarser k-mesh as a check (7 atoms, 1,280 k-points): 2.4 min on 4 vCPUs (Intel Xeon).", "r²SCAN single point (7 atoms, 576 k-points): 10 s on 16 vCPUs (AMD EPYC).", "Together these used 33 vCPU-minutes."]}}